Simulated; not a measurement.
{"title": "A matched pair for the selective deposition of Ru: Ru(tmm)(CO)₃, with PhNMe₂ as the inhibitor, on Ru(0001) and on SiOCH", "precursor": "Ru(tmm)(CO)₃ [tricarbonyl(trimethylenemethane)ruthenium]", "inhibitor": "PhNMe₂ [N,N-dimethylaniline]", "co-reactant": "H₂ [hydrogen]", "series": ["Selective deposition: Ru(tmm)(CO)₃ [tricarbonyl(trimethylenemethane)ruthenium], after each inhibitor, on two surfaces. The first is bare Ru(0001), and the second is methylated amorphous SiO₂ (a model of SiOCH), with 2.8 Si–CH₃ and 1.4 OH per nm²"], "method": "Plane-wave PAW DFT, on periodic slabs. Learned potentials quenched any glass and proposed the poses and paths, and r²SCAN+rVV10 refined the lowest, so it gives the structures, bond lengths and charges. The other functionals' energies are single points on those structures, with hybrids only where the slab has a gap. A lower pose or path may exist, and only a few sorts of first reaction were searched. On a layer those were up to three sorts at what is left of the surface, and one attack on the inhibitor.", "known_errors": "Such calculations failed our test of whether they predict a measured selectivity. A kinetic rule, which we fixed beforehand, turned their energies into a call of growth on one surface, on the other, or with no selectivity. It was right for 22 of 50 published cases (44%), where always saying “no selectivity” is right for 25. Of the 25 selective cases it got 6 and had 3 backwards, and it called 9 of the other 25 selective. Where all the functionals agreed it was right for 19 of 38. On 24 further cases it got 11, as does that same guess. This tests the slabs, the energies and that rule together, and says nothing of any one energy's accuracy. The simpler comparisons of rates that are given here weren't tested themselves, and neither they nor the methods' agreement should be read as a forecast of whether or where a film grows. Each surface is one small, ideal patch, which is taken to stay as it is. A rate is that of the most reactive site that was found, however scarce, so a face with few such sites can seem as reactive as one with many. Steps, grain boundaries, dirt, later reactions, the precursor's decomposition in the gas and the growth of nuclei are left out, so a ratio of first steps' rates isn't a film's selectivity. This method's transition states missed our check against measurements: r²SCAN+rVV10 put 18 of 19, mostly of small molecules on silicon and metals, lower against the gas than experiments do, and was off by 0.38 eV on average (76% of their mean size, or 3.7 decades in a rate at 250 °C), and rev-vdW-DF2 by 0.30 eV (59%). A second check judged r²SCAN+rVV10's mean errors by pass marks that we fixed beforehand. Its measurements are mostly of small molecules, and its desorptions mostly of weakly bound ones, near 200 K. The 55 free-energy barriers to desorption from metals were 22% off, mostly too high, which passes, but is no better than guessing one value for all (rev-vdW-DF2 was 30% off, mostly too low, and misses). Without Au and Ag r²SCAN+rVV10's error is 32%, which would miss. The 31 on bare oxides and graphite were 18% off, which passes (rev-vdW-DF2 was 29% off, and misses). The 20 prefactors of desorption were 1.5 decades off, mostly too high, which only just passes, but is no better than guessing one value for all. The 16 free-energy barriers to a first reaction on metals were 26% off, mostly too low, which misses (rev-vdW-DF2 was 26% off, mostly too low, and misses). The 14 free-energy barriers to a layer's decomposition on metals were 51% off, mostly too high, which misses, and is no better than guessing one value for all (rev-vdW-DF2 was 50% off, and misses). The worst was four times too high, in a perfect layer that left its fragments no free site, and 3 more layers gave no value. The 10 chances that a precursor reacts at a collision were 4.2 decades off, too high in 8, which misses, and is no better than guessing one value for all (rev-vdW-DF2 was 4.0 decades off, too high in 8, and misses). About half of those references are our estimates from the dose that saturates a face, whereas the calculation is for its best site. The 12 chances that H₂ or CH₄ reacts at a collision with a metal were 1.6 decades off, too high in 12, which passes (rev-vdW-DF2 was 1.0 decades off, too high in 10, and passes). The 43 full layers' densities were 27% off, which misses. On metals the outcome was right for 42 of 43 molecules that react on heating, and 18 of 27 that leave whole, which misses. Another 5 of its slowest cases hadn't ended. No rate was checked for a precursor of Mo, Ru or Hf, on a native oxide, or for any precursor on a layer. The SiOCH slab may not be in its lowest form. ", "definitions": "Energies are electronic ones, in eV, with no zero-point term. A binding energy, a top and a reaction energy count from the surface and the molecule apart, and are negative where they lie lower. A reaction's top is its highest saddle, or what stands in for one, and its products may lie higher still. Its barrier is that top above the whole molecule's bound state, as it's given. No barrier was searched between that state and the gas or a path's start, so the desorption barrier is taken as the binding's size. A reaction's values are those of the site where its path was followed, and its product may lie lower at another. A table of the fastest reaction's rates takes each method's own fastest at each temperature. But on a layer each reaction's way in from the gas was followed too, and gives the top where it's the harder step. A layer's loss counts from the intact layer, with any co-reactant apart. It's that of one of the better-held molecules, so a weaker one may go sooner, and the last ones later. A method that has no value for it is given r²SCAN+rVV10's in the fates. Those and the uptakes are a freshly dosed layer's, before any co-reactant. A star marks what is bound to the surface, and ·H a molecule or ligand that has taken up a hydrogen.", "rates": {"about": "Rates are by transition-state theory, from each named method's energies on r²SCAN+rVV10's structures, with a value for each temperature. The spread is the range of the methods' logarithms. rev-vdW-DF2 and optB88-vdW are close kin, so their agreement shows little. Gases are ideal, with their translation, rigid rotation, symmetry number and spin. Calculated vibrations are r²SCAN+rVV10's harmonic ones, of the whole molecule and of the surface's light atoms that it engages. A small imaginary one counts as real, and any under 50 cm⁻¹ is raised to that. Estimated vibrations come from a rule of ours, which turns a gas's rigid motions into soft vibrations and is fitted to calculated ones, so their prefactors are only typical ones. On 919 calculated states, most of them outside that fit, it misses the free energy's thermal part by 12% on average (about 13-fold in a rate at 280 °C), and by far more with bulky ligands, so it's shifted to match a like calculated state where there is one. For a bulky precursor that is bonded or reacting on an insulator's layer, that shift instead comes from fits of ours to how tightly its structure is held, made on about 4,000 calculated states. With each face left out in turn, they miss those states' thermal part by 5% on average (about threefold in a rate at 250 °C). They're less sure in the most crowded states, and at a top that is no saddle. On a conductor's layer the same fits are used, and are less sure, since they were made on insulators. They're corrected there by half of their mean miss on the clean face, for that precursor or else for others. Every site is taken to cover 0.2 nm², to match the calculated one, to ignore its neighbours and to trap each molecule that strikes it while it's empty. Desorption follows from that by detailed balance. “At once” marks a constant over kT/h, about 10¹³ s⁻¹, where this theory fails and no spread is given. A reaction's rate is how fast an unreacted site is converted for good, if that were its only reaction. A product can fall back until its by-product leaves, or until a further step uses it up, which is assumed to take a second. Only the time that a site spends unreacted is counted, so a rate can exceed that step's. A reaction with no barrier, whose product lies below the bound molecule, is taken straight from the gas, with no wait as that molecule, so its rate is an upper limit. A layer's group that leaves as a molecule counts as lost only once it's in the gas. An H atom that splits off an arriving molecule on a metal is assumed not to return. The rate includes the wait for a molecule, so it can't exceed the collisions, and methods that all reach that limit may still differ on the barrier. Tunnelling, other conformers and a weakly bound molecule's free gliding are left out, so the spread isn't the whole error. These are single steps on an ideal face, and not rates of growth.", "celsius": [150, 250, 350], "pressures_Pa": {"precursor": 10, "inhibitor": 100, "co-reactant": 100}}, "surfaces": {"Ru(0001)": {"is": "bare Ru(0001)", "work_function_eV": {"r²SCAN+rVV10": 5.15}}, "SiOCH": {"is": "methylated amorphous SiO₂ (a model of SiOCH), with 2.8 Si–CH₃ and 1.4 OH per nm²", "note": "This is one patch of 1.5 nm² of one glass, whose sites differ from each other and from other patches'. It has strained small rings, and hollows about 5 Å deep. Its methyls are all on top, where a real low-k film also has them inside, and often pores.", "slab's_band_edges_from_the_vacuum_eV": {"r²SCAN+rVV10": {"highest_filled": -7.73, "lowest_empty": -1.43}, "HSE06-D3(BJ)": {"highest_filled": -8.57, "lowest_empty": -1.24}}}}, "precursor_on_the_clean_surfaces": {"Ru(0001)": {"doubts": ["Some of these results are doubtful; see the notes after them."], "whole_molecule": {"held_by": "10 bonds between its C and the face's Ru, 3 bonds between its Ru and the face's Ru and 1 bond between its O and the face's Ru", "shortest_distances_Å": {"its C to the face's Ru": 2.0, "its Ru to the face's Ru": 2.66, "its O to the face's Ru": 2.19}, "its_most_stretched_bond": "Ru–C, by 61%", "bader_charge_of_the_bound_molecule_e": -1.39, "binding_energy_eV": {"r²SCAN+rVV10": -4.17, "rev-vdW-DF2": -3.54, "optB88-vdW": -3.2, "spread": "0.97 eV (23%)"}, "vibrations": "calculated", "desorption": {"log10_prefactor_per_second_at_250_C": 18.9, "log10_rate_constant_per_second": {"r²SCAN+rVV10": [-32.3, -22.5, -15.8], "rev-vdW-DF2": [-24.7, -16.3, -10.7], "optB88-vdW": [-20.7, -13.1, -8.0], "spread": [11.6, 9.4, 7.8]}}}, "fastest_reaction_by_r²SCAN+rVV10_at_250_C": {"equation": "Ru(tmm)(CO)₃ → C₇H₅O₃Ru* + H*, by C–H scission", "doubts": ["Its top is the highest structure on the lowest way through all that DFT's search calculated, and may be no true saddle.", "Some of these results are doubtful; see the notes after them."], "sort": "scission of one of its C–H bonds", "lengths_at_its_top_Å": {"C–H, parting": 1.57}, "bader_charge_of_the_gas's_atoms_at_its_end_e": -1.74, "reaction_energy_eV": {"r²SCAN+rVV10": -4.55, "rev-vdW-DF2": -3.88, "optB88-vdW": -3.49, "spread": "1.06 eV (23%)"}, "vibrations": "calculated", "log10_prefactor_per_second_at_250_C": 13.1, "notes_on_the_results": {"doubts": ["An approximate top stands in for its transition state, so its rate is rough."]}}, "other_reactions": [{"equation": "Ru(tmm)(CO)₃ → Ru(tmm)(CO)₂* + CO*", "doubts": ["Some of these results are doubtful; see the notes after them."], "r²SCAN+rVV10": {"reaction_energy_eV": -4.26}, "notes_on_the_results": {"doubts": ["At 250 °C its product mostly falls back.", "Its top has no imaginary vibration among the atoms that were moved, so it's very flat, or needs more of the face to move.", "Its reaction energy is that of a lower form of the product, to which no way was calculated."]}}], "notes_on_the_results": {"doubts": ["The bound molecule has a bond far longer than in the gas (Ru–C, by 61%), so it's only loosely called whole. Its binding, and the barriers that count from it, are those of a molecule that has already opened or partly come apart."]}}, "SiOCH": {"whole_molecule": {"held_by": "1 hydrogen bond between its O and the face's H", "shortest_distances_Å": {"its O to the face's H": 2.1}, "bader_charge_of_the_bound_molecule_e": 0.0, "binding_energy_eV": {"r²SCAN+rVV10": -0.62, "rev-vdW-DF2": -0.55, "optB88-vdW": -0.78, "HSE06-D3(BJ)": -0.7, "ωB97M-V": -0.64, "spread": "0.23 eV (37%)"}, "vibrations": "calculated", "desorption": {"log10_prefactor_per_second_at_250_C": 17.4, "log10_rate_constant_per_second": {"r²SCAN+rVV10": [11.4, 12.6, "at once"], "rev-vdW-DF2": [12.3, "at once", "at once"], "optB88-vdW": [9.5, 11.0, 12.0], "HSE06-D3(BJ)": [10.5, 11.8, 12.7], "ωB97M-V": [11.2, 12.4, "at once"], "spread": [2.8, null, null]}}}, "fastest_reaction_by_r²SCAN+rVV10_at_250_C": {"equation": "O–H* + Ru(tmm)(CO)₃ → O–Ru(CO)₃(tmm·H)*", "doubts": ["Some of these results are doubtful; see the notes after them."], "sort": "addition of the face's O–H to its tmm ligand and its Ru", "lengths_at_its_top_Å": {"O–H, parting": 0.99, "H–C, forming": 1.87, "Ru–O, forming": 2.7}, "bader_charge_of_the_gas's_atoms_at_its_end_e": 0.73, "reaction_energy_eV": {"r²SCAN+rVV10": -0.94, "rev-vdW-DF2": -0.77, "optB88-vdW": -1.09, "HSE06-D3(BJ)": -0.95, "ωB97M-V": -1.05, "spread": "0.32 eV (34%)"}, "vibrations": "calculated", "log10_prefactor_per_second_at_250_C": 13.0, "notes_on_the_results": {"doubts": ["By r²SCAN+rVV10 at 250 °C its product mostly falls back, so its rate rests on the assumed further step, and would be higher if that is quicker.", "Its saddle is very loose, or another motion's.", "Its reaction energy is that of a lower form of the product, to which no way was calculated."]}}, "other_reactions": [{"equation": "Ru(tmm)(CO)₃ → Ru(tmm)(CO)₂* + CO", "r²SCAN+rVV10": {"reaction_energy_with_the_by_product_in_the_gas_eV": 1.17}}]}}, "inhibitor_on_the_clean_surfaces": {"Ru(0001)": {"whole_molecule": {"held_by": "3 bonds between its C and the face's Ru and 1 bond between its N and the face's Ru", "shortest_distances_Å": {"its C to the face's Ru": 2.15, "its N to the face's Ru": 2.27}, "its_most_stretched_bond": "C–C, by 4%", "bader_charge_of_the_bound_molecule_e": -0.35, "binding_energy_eV": {"r²SCAN+rVV10": -3.63, "rev-vdW-DF2": -3.11, "optB88-vdW": -2.86, "spread": "0.77 eV (21%)"}, "vibrations": "calculated", "desorption": {"log10_prefactor_per_second_at_250_C": 20.0, "log10_rate_constant_per_second": {"r²SCAN+rVV10": [-23.2, -14.9, -9.3], "rev-vdW-DF2": [-17.1, -9.9, -5.2], "optB88-vdW": [-14.1, -7.5, -3.1], "spread": [9.1, 7.4, 6.2]}}}, "fastest_reaction_by_r²SCAN+rVV10_at_250_C": {"equation": "PhNMe₂ → C₈H₁₀N* + H*, by C–H scission", "doubts": ["Some of these results are doubtful; see the notes after them."], "sort": "scission of one of its C–H bonds", "lengths_at_its_top_Å": {"C–H, parting": 1.44}, "bader_charge_of_the_gas's_atoms_at_its_end_e": -0.87, "reaction_energy_eV": {"r²SCAN+rVV10": -3.85, "rev-vdW-DF2": -3.3, "optB88-vdW": -2.95, "spread": "0.90 eV (23%)"}, "vibrations": "calculated", "log10_prefactor_per_second_at_250_C": 12.9, "notes_on_the_results": {"doubts": ["By r²SCAN+rVV10 at 250 °C its H could return within a second, so its rate holds only if that H is carried off."]}}}, "SiOCH": {"whole_molecule": {"held_by": "1 hydrogen bond between its N and the face's H", "shortest_distances_Å": {"its N to the face's H": 1.85}, "bader_charge_of_the_bound_molecule_e": 0.07, "binding_energy_eV": {"r²SCAN+rVV10": -0.89, "rev-vdW-DF2": -0.84, "optB88-vdW": -1.11, "HSE06-D3(BJ)": -0.98, "ωB97M-V": -0.98, "spread": "0.27 eV (30%)"}, "vibrations": "calculated", "desorption": {"log10_prefactor_per_second_at_250_C": 18.3, "log10_rate_constant_per_second": {"r²SCAN+rVV10": [8.9, 10.7, 11.9], "rev-vdW-DF2": [9.5, 11.2, 12.3], "optB88-vdW": [6.3, 8.6, 10.1], "HSE06-D3(BJ)": [7.8, 9.8, 11.1], "ωB97M-V": [7.8, 9.8, 11.2], "spread": [3.2, 2.6, 2.2]}}}, "reactions": "None was found, of the sorts that are searched."}}, "inhibitor_layers": {"Ru(0001)": {"form": "a layer of C₈H₁₀N from PhNMe₂, held by C–Ru and N–Ru bonds (PhNMe₂ → C₈H₁₀N* + ½ H₂)", "molecules_in_the_cell": 3, "molecules_per_nm2": 1.9, "height_Å": 4.2, "bonds_to_the_face": {"N–Ru": {"for_each_molecule": 1.0, "mean_Å": 2.25}, "C–Ru": {"for_each_molecule": 7.0, "mean_Å": 2.24}}, "share_of_the_face_hidden_from_above": 0.9, "widest_opening_from_above_Å": 1.9, "widest_opening_with_one_missing_Å": 6.9, "energy_of_adding_the_first_eV": {"r²SCAN+rVV10": -3.36, "rev-vdW-DF2": -2.94, "optB88-vdW": -2.65, "spread": "0.71 eV (21%)"}, "loss_by_H₂": {"equation": "C₈H₁₀N* + H₂ → PhNMe₂ + H*", "doubts": ["Some of these results are doubtful; see the notes after them."], "note": "In r²SCAN+rVV10 its top is crossed far faster than this, and the rate is set by the escape of what leaves.", "reaction_energy_with_the_by_product_adsorbed_eV": {"r²SCAN+rVV10": -0.85, "rev-vdW-DF2": -0.67, "optB88-vdW": -0.64, "spread": "0.21 eV (25%)"}, "reaction_energy_with_the_by_product_in_the_gas_eV": {"r²SCAN+rVV10": 1.66, "rev-vdW-DF2": 1.42, "optB88-vdW": 1.28, "spread": "0.38 eV (23%)"}, "vibrations": "calculated", "log10_rate_per_molecule_per_second": {"r²SCAN+rVV10": [-13.0, -6.9, -3.9], "rev-vdW-DF2": [-8.2, -4.3, -1.9], "optB88-vdW": [-6.3, -3.0, -0.9], "spread": [6.7, 3.9, 3.0]}, "notes_on_the_results": {"doubts": ["Its saddle is very loose, or another motion's.", "The layer is crowded, in that its weakest molecule gains 1.3 eV less than a lone one in r²SCAN+rVV10. Any one molecule's loss can relieve that, so a fast loss may only thin the layer."]}}}, "SiOCH": {"no_layer": "No layer was built, since by r²SCAN+rVV10 the whole molecule leaves within a second even at 100 °C, and no reaction that was found would leave a lasting product within an hour at 1 kPa and up to 400 °C."}}, "precursor_on_a_full_layer": {"Ru(0001)": {"cell": "1.57 nm², with 157 atoms in the slab and its layer, 2×2 k-points and a cutoff of 540 eV", "not_searched": ["No attack on the inhibitor was searched, since none of the usual sorts suits it and this precursor."], "whole_molecule": {"held_by": "no bond or hydrogen bond, going by distances", "shortest_distances_Å": {"its O to an inhibitor's H": 2.5}, "height_of_its_Ru_above_the_undisturbed_layer's_highest_heavy_atom_Å": 2.6, "bader_charge_of_the_bound_molecule_e": -0.03, "binding_energy_eV": {"r²SCAN+rVV10": -0.61, "rev-vdW-DF2": -0.47, "optB88-vdW": -0.68, "spread": "0.21 eV (34%)"}, "vibrations": "estimated", "desorption": {"log10_prefactor_per_second_at_250_C": 17.6, "log10_rate_constant_per_second": {"r²SCAN+rVV10": [11.6, 12.8, "at once"], "rev-vdW-DF2": ["at once", "at once", "at once"], "optB88-vdW": [10.8, 12.1, 13.0]}}}, "other_reactions": [{"equation": "Ru(tmm)(CO)₃ → C₇H₅O₃Ru* + H*, by C–H scission", "doubts": ["Some of these results are doubtful; see the notes after them."], "r²SCAN+rVV10": {"reaction_energy_eV": 0.63}, "notes_on_the_results": {"doubts": ["The search moved inhibitors by up to 1.6 Å across the face, and the energies include that. No barrier to those moves was calculated, so the layer may block more than this shows."]}}]}}, "precursor_on_a_layer_with_one_molecule_missing": {"Ru(0001)": {"cell": "1.57 nm², with 138 atoms in the slab and its layer, 2×2 k-points and a cutoff of 540 eV", "not_searched": ["No further reaction was searched, since in the learned potential the precursor reacts freely with the face itself."], "whole_molecule": {"held_by": "bonding of its C to the face's Ru", "shortest_distances_Å": {"its C to the face's Ru": 2.2}, "height_of_its_Ru_above_the_undisturbed_layer's_highest_heavy_atom_Å": 0.9, "bader_charge_of_the_bound_molecule_e": -0.34, "binding_energy_eV": {"r²SCAN+rVV10": -1.03, "rev-vdW-DF2": -0.73, "optB88-vdW": -0.77, "spread": "0.30 eV (29%)"}, "vibrations": "estimated", "desorption": {"log10_prefactor_per_second_at_250_C": 17.7, "log10_rate_constant_per_second": {"r²SCAN+rVV10": [5.5, 7.9, 9.4], "rev-vdW-DF2": [9.1, 10.8, 11.9], "optB88-vdW": [8.7, 10.4, 11.5], "spread": [3.6, 2.9, 2.5]}}}, "fastest_reaction_by_r²SCAN+rVV10_at_250_C": {"equation": "Ru(tmm)(CO)₃ → Ru(tmm)(CO)₂* + CO*", "sort": "scission of its Ru–CO bond", "lengths_at_its_top_Å": {"Ru–C, parting": 2.88}, "reaction_energy_eV": {"r²SCAN+rVV10": -4.43, "rev-vdW-DF2": -3.82, "optB88-vdW": -3.64, "spread": "0.79 eV (18%)"}, "vibrations": "estimated"}, "other_reactions": [{"equation": "Ru(tmm)(CO)₃ → its products* (Ru–C parted)", "doubts": ["Some of these results are doubtful; see the notes after them."], "r²SCAN+rVV10": {"reaction_energy_eV": -4.27}, "notes_on_the_results": {"doubts": ["No barrier was found.", "That nothing hinders its way from the gas is the learned potential's finding alone."]}}]}}, "comparison": {"about": "These are calculated steps on ideal slabs, and no forecast of whether or where a film grows, even where the methods agree. A rule that we built on such steps called 22 of 50 published cases of selective deposition rightly (44%), where always saying “no selectivity” gets 25. What follows comes from the same states as the rates above. The precursor's uptake is how often an empty site gains it for at least a second. Where the bound molecule stays that long, every collision is assumed to count, less any that a calculated saddle before that state turns back. Otherwise it's the collisions times the chance of its likeliest reaction that leaves its central atom there. It has a range where a product can fall back or carry that atom off, or where the whole molecule, if it ignored its neighbours, would fill most sites but leaves within a second, as the further step that uses that state up takes a second or no time. Where r²SCAN+rVV10 has a by-product leave within that second, its calculated exit is the further step, and gives no range. By our own criterion the inhibitor stays where a lone molecule takes the layer's form within 100 s at 100 Pa, and then can't return to the gas within a second. A form that loses an H to a metal, or an acidic one to a bare metallic nitride's N or a metal's adsorbed O (whose hop to the metal is assumed), stays instead unless it's over 0.2 eV uphill in free energy, with that H adsorbed or gone as H₂ at 0.1 Pa, and always where we lack the H's energy. The layer is then taken to be complete, unless heat removes one of its molecules, or takes one over the top of a scission on a metal (other than a β hydrogen's), within a second, which may only thin it, and the precursor then has no rate. Nor has it where a form that wouldn't last crosses such a top, or loses one of two fragments other than H, sooner than it returns to the gas. Otherwise, where no form stays the surface is taken to be clean, though a few molecules may still break there, and where only another form does, whose layer wasn't calculated, the precursor has no rate. A layer is full by our own cut-off on what a further molecule gains, and a missing molecule's site is as it was before the inhibitor came. Further bonds, cross-links and reactions of a molecule's leftover ligands are left out, and only a few sorts of loss were searched. A form that has given off a by-product is assumed not to return, though on a hydroxylated oxide it might, by taking a neighbouring OH's proton.", "the_inhibitor's_fate": {"Ru(0001)": {"note": "These leave out its decomposition, which has no calculated rate.", "r²SCAN+rVV10": ["stays unless it decomposes", "stays unless it decomposes", "stays unless it decomposes"], "rev-vdW-DF2": ["stays unless it decomposes", "stays unless it decomposes", "stays unless it decomposes"], "optB88-vdW": ["stays unless it decomposes", "stays unless it decomposes", "stays unless it decomposes"]}, "SiOCH": {"r²SCAN+rVV10": ["doesn't stay", "doesn't stay", "doesn't stay"], "rev-vdW-DF2": ["doesn't stay", "doesn't stay", "doesn't stay"], "optB88-vdW": ["doesn't stay", "doesn't stay", "doesn't stay"], "HSE06-D3(BJ)": ["doesn't stay", "doesn't stay", "doesn't stay"], "ωB97M-V": ["doesn't stay", "doesn't stay", "doesn't stay"]}}, "log10_of_the_precursor's_uptake_on_Ru(0001)_over_that_on_SiOCH": {"without the inhibitor": {"r²SCAN+rVV10": [11.0, 10.3, "8.9 to 11.4"], "rev-vdW-DF2": [11.2, "9.9 to 11.8", "9.0 to 12.7"], "optB88-vdW": [8.2, "7.5 to 8.8", "7.0 to 10.2"], "spread": [3.0, 3.0, 2.5]}}, "at_250_C": {"the inhibitor": "By r²SCAN+rVV10, on Ru(0001) the inhibitor stays unless it decomposes, and on SiOCH it doesn't stay. On Ru(0001) no rate is given for the layer's loss by heat. The film's own surface is like Ru(0001), so in this model further doses of the inhibitor would fare on the film as they do there.", "without the inhibitor": "By r²SCAN+rVV10, on Ru(0001) the precursor binds by 4.2 eV and stays, and is assumed to be taken up at every collision, which is an upper limit, as any barrier on its way in is left out. On Ru(0001) its bound state already has a bond far longer than in the gas, and so is partly reacted. On SiOCH the precursor is taken up by reacting (O–H* + Ru(tmm)(CO)₃ → O–Ru(CO)₃(tmm·H)*), at about 10^-6 s⁻¹. On SiOCH that reaction may have an easier way than the one that is given, so the rate may be too low. Its calculated uptake is at least tenfold faster on Ru(0001) by all 3 methods."}}, "run_times": {"about": "Measured hours of all the calculations that this pair draws on, most of which other records share. A card is a GPU.", "programs": ["dft", "dft", "PET-MAD-S 1.6.0", "simple-dftd3 1.7"], "r²SCAN+rVV10": {"core_hours": 1735.96}, "rev-vdW-DF2": {"core_hours": 183.37}, "optB88-vdW": {"core_hours": 217.91}, "HSE06-D3(BJ)": {"core_hours": 1.86, "card_hours": 0.05}, "ωB97M-V": {"core_hours": 4.34, "card_hours": 0.11}, "searches, and other runs": {"core_hours": 380.42, "card_hours": 0.16}}}